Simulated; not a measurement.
{"formula": "CrPd12Zn3", "space_group": "P4/mmm", "property": "orbital make-up of the electronic states", "method": {"name": "r²SCAN, with Löwdin's projections of the states", "program": "our DFT code", "known_error": "In our tests on 61 crystals, our DFT code and VASP agreed within 0.05 eV on a centre and 1 point on a share nine times in ten, but another choice of orbitals often changes a share by 10 to 60% of itself, and typically moves a centre by 0.1 eV, or by 0.3 for an early metal's d and 0.7 for a metal's p."}, "notes": ["Our DFT code projects the states on free atoms' orbitals, made orthogonal by Löwdin's method, and our own script averages over energy, so counts and shares are approximate.", "A shell's centre is the mean energy of the middle 80% of its filled states, over all its element's atoms, and its marks are the means around their 10% and 90% points. Its count includes its share of the bonds, so a formally empty shell has one too.", "In our tests against measurement (in arXiv:1505.05245 and arXiv:2007.11150), r²SCAN put the d states of Zn and Cd 1.6 to 3.2 eV too high.", "Energies are from the Fermi level, and states are counted down to −12 eV, or −17 for Cr 3d and Zn 3d. A shell may have gaps between its marks, so its centre is a mean and needn't be a level. Weight in a distant band can pull a mark far out, and the centre too.", "Densities of states are of both spins, and are converged to about 5%, except beside narrow peaks and in dips. Those at the Fermi level are averaged over about 0.1 eV, so beside a steep edge they take in its tail.", "The rest of the states lies in shells that aren't named, such as most elements' outer s, or in no orbital, as between the atoms. Most metals' empty p shells aren't projected on, so their neighbours' counts and shares take in part of that weight.", "The remaining notes are on the crystal's structure and ground state.", "r²SCAN puts the magnetic metals Cr, Fe and Co too low in energy beside many of their compounds, so one that has been made can seem unstable, most of all where that element is among its competing phases.", "r²SCAN can give a metal moments that are too large, or that the real one lacks, and can choose the wrong order."], "values": {"filled_shells": {"Cr 3d": {"electrons_per_atom": 4.8, "centre_eV": -1.84, "lower_mark_eV": -4.3, "upper_mark_eV": -0.3}, "Pd 4d": {"electrons_per_atom": 9.4, "centre_eV": -2.67, "lower_mark_eV": -4.6, "upper_mark_eV": -0.8}, "Zn 3d": {"electrons_per_atom": 10.0, "centre_eV": -6.98, "lower_mark_eV": -7.1, "upper_mark_eV": -6.4}}, "states_at_the_fermi_level_per_eV_per_atom": 1.03, "mean_states_per_eV_per_atom_in_ranges_from_the_fermi_level": {"−1.5 to 0 eV": 1.39, "−0.3 to 0 eV": 1.25, "0 to 0.3 eV": 0.73, "0 to 1.5 eV": 0.36}, "shares_at_the_fermi_level_percent": {"Pd 4d": 79, "Cr 3d": 7, "the rest": 13}, "states_at_the_fermi_level_per_eV_per_atom_of_its_element": {"Cr 3d": 1.18, "Pd 4d": 1.09, "Zn 3d": 0.013}}, "structure": {"cell": {"a": 3.867, "c": 15.585}, "sites": [["Cr", "1a", 0, 0, 0], ["Pd", "1c", 0.5, 0.5, 0], ["Pd", "1d", 0.5, 0.5, 0.5], ["Pd", "2h", 0.5, 0.5, 0.2497], ["Pd", "4i", 0, 0.5, 0.1253], ["Pd", "4i", 0, 0.5, 0.3753], ["Zn", "1b", 0, 0, 0.5], ["Zn", "2g", 0, 0, 0.2519]], "relaxed_in": "r²SCAN", "starting_structure": "a calculated one from the Alexandria database"}, "ground_state": {"method": "r²SCAN", "program": "our DFT code", "energy_above_hull_meV_per_atom": 32, "magnetic_order": "antiferromagnetic"}, "notes_on_the_results": {"notes": ["Within 1.5 eV of the Fermi level the density of states, per eV and atom and averaged over about 0.1 eV, is highest (2.38) at −1.45 eV. Within 1.5 eV of the Fermi level it is lowest (0.18) at the upper end of that range."]}, "run_times": {"this_property": ["Our DFT code, r²SCAN single point with density of states (32 atoms, 147 k-points, 720-point k-mesh for the density of states, spin-polarised): 6.7 min on 16 vCPUs (Intel Xeon)."]}}